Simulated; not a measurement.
{"formula": "AgAuTeS3", "space_group": "P2_1/m", "property": "electric field gradients and quadrupole couplings", "method": {"name": "r²SCAN", "program": "dft", "known_error": "These runs use's own PAW data, which differ from the ground state's."}, "notes": ["The gradients are for atoms at rest. Vzz is the tensor's principal value of largest size. A coupling is the size of eQVzz/h, for the isotope's tabulated quadrupole moment Q (Stone, IAEA, INDC(NDS)-0833, 2021). A site's number counts its element's sites in the structure's order.", "Spin–orbit coupling is left out, which can move the gradients at and beside Au and Te. In our tests it moved some heavy elements' by next to nothing, and Bi's in Bi₂Se₃ by over half.", "The remaining notes are on the crystal's structure and ground state.", "The ground state's two gaps alone don't show whether spin–orbit coupling has inverted the bands.", "r²SCAN puts Cu's and Ag's filled d levels too high, so such a compound's gap is typically 0.6 to 1.1 eV too narrow, and can close."], "caution": "Some of these results are doubtful; see the notes after them.", "structure": {"cell": {"a": 4.466, "b": 7.578, "c": 8.287, "beta": 91.45}, "sites": [["Ag", "2e", 0.4898, 0.25, 0.6587], ["Au", "2a", 0, 0, 0], ["Te", "2e", 0.4426, 0.25, 0.3301], ["S", "2e", 0.2968, 0.25, 0.9411], ["S", "4f", 0.0979, 0.0067, 0.2849]], "relaxed_in": "r²SCAN", "starting_structure": "a calculated one, made by putting other elements into a structure from the Materials Project or the Crystallography Open Database and relaxing it with the learned potential PET-OMat"}, "values": {"sites": {"Ag": {"Vzz_1e21_V_per_m2": -8.62, "asymmetry": 0.42}, "Au": {"Vzz_1e21_V_per_m2": 26.5, "asymmetry": 0.15, "Vzz_axis": "at 89° to its shortest bond (to S)", "isotope": "197Au", "quadrupole_coupling_size_MHz": 351, "highest_NQR_line_MHz": 176}, "Te": {"Vzz_1e21_V_per_m2": -80.8, "asymmetry": 0.35}, "S1": {"Vzz_1e21_V_per_m2": -15.7, "asymmetry": 0.46, "isotope": "33S", "quadrupole_coupling_size_MHz": 26.4, "highest_NQR_line_MHz": 13.7}, "S2": {"Vzz_1e21_V_per_m2": -15.1, "asymmetry": 0.9, "isotope": "33S", "quadrupole_coupling_size_MHz": 25.3, "highest_NQR_line_MHz": 14.2}}}, "ground_state": {"method": "r²SCAN", "program": "dft", "energy_above_hull_meV_per_atom": 18, "magnetic_order": "none"}, "notes_on_the_results": {"notes": ["Among the atoms of Au, Vzz lies along 2 different directions.", "By Löwdin's projections in the DFT code, Au's d orbitals hold 9.39 electrons, and dxy + dx²−y² − (dxz + dyz)/2 − dz² is −0.42, with z along the axis of Vzz. These counts move charge from anions to cations, so they compare only between sites with like neighbours, and to about 0.03 electron. A positive imbalance makes Vzz more positive, but uneven p orbitals, which aren't counted, often outweigh it.", "The gradient at Au is less sure than the known error says. Those of linear gold(I) were 11 to 38% too small, and those of square-planar gold(III) up to 1.9 mm/s off, most of all where the measured one is near zero.", "At Ag, Te, S1 and S2, a coarser mesh of k-points may change the gradient by up to a quarter, or by 0.04 × 10²¹ V/m² where it is small.", "Where the asymmetry is near 1, Vzz's sign and axis say little."]}, "run_times": {"this_property": ["r²SCAN single point with electric field gradients (12 atoms, 672 k-points): 2.3 min on 4 vCPUs (Intel Xeon).", "r²SCAN single point with electric field gradients on a coarser k-mesh as a check (12 atoms, 320 k-points): 73 s on 4 vCPUs (Intel Xeon).", "r²SCAN single point (12 atoms, 320 k-points): 21 s on 16 vCPUs (AMD EPYC).", "Together these used 20 vCPU-minutes."]}}